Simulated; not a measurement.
{"formula": "Ca2FePtO6", "space_group": "C2/m", "property": "phonon spectrum", "method": {"name": "harmonic phonons by finite displacements in r²SCAN+U", "program": "Our DFT code for the forces and phonopy 4.13 for the interpolation, with our own scripts for the force constants and sums", "known_error": "In our tests of r²SCAN, 11 of 136 crystals with a measured structure had an imaginary mode, and in 7 crystals whose lowest mode was at 20i to 73i cm⁻¹, VASP's lay within 9 cm⁻¹ of it."}, "notes": ["The force constants are from frozen waves at 8 distinct wavevectors, on a superlattice that is at least 10 Å across.", "Its magnetic state has less symmetry than its space group, as has any distortion that comes with it, which can split modes, and where it makes two kinds of one named point, the softer is listed.", "The electrons are smeared by 0.15 eV, which weakens any anomaly that comes from the Fermi surface.", "The zone's boundary is listed only where a wave doubles the cell.", "r²SCAN can invent an imaginary mode in a magnetic metal: in our test it gave a stable ferromagnet (hcp Co) a large one, in two programs.", "The k-points can move a metal's low modes far: in our tests a denser mesh raised one by half in one metal, and made a large imaginary one real in another.", "The dispersion's lines are in the reciprocal axes of the conventional cell, and run from Γ up to the wave that doubles the primitive cell. A point with * is interpolated, which is least sure for the lowest branches, and can make a real mode imaginary. The moments make some equivalent directions unlike. Each line is only one of those, and its indices don't say which.", "A negative frequency is an imaginary one.", "Wavevectors q are in the reciprocal axes of the conventional cell.", "The values leave out spin–orbit coupling.", "The remaining notes are on the crystal's structure and ground state.", "r²SCAN+U can choose the wrong magnetic order, or give one to a crystal that really has none."], "caution": "Some of these results are doubtful; see the notes after them.", "values": {"has_imaginary_modes": null, "most_imaginary_frequency_cm-1": null, "most_imaginary_at": null, "highest_frequency_cm-1": null, "optical_frequencies_at_gamma_cm-1": null, "frequencies_at_zone_boundary_cm-1": null, "dispersion_cm-1": null, "density_of_states": null, "mean_frequency_cm-1": null, "zero_point_energy_meV_per_atom": null, "vibrational_entropy_J_per_K_mol_atoms": null, "isochoric_heat_capacity_J_per_K_mol_atoms": null}, "structure": {"cell": {"a": 9.426, "b": 5.439, "c": 5.498, "beta": 125.54}, "sites": [["Ca", "4i", 0.2496, 0, 0.7335], ["Fe", "2a", 0, 0, 0], ["Pt", "2d", 0, 0.5, 0.5], ["O", "4i", 0.2511, 0, 0.1535], ["O", "8j", 0.0549, 0.2495, 0.3053]], "relaxed_in": "r²SCAN+U (U = 2.5 eV on Fe)", "starting_structure": "a calculated one from the Alexandria database"}, "ground_state": {"method": "r²SCAN+U", "program": "our DFT code", "energy_above_hull_meV_per_atom": 46, "magnetic_order": "antiferromagnetic"}, "notes_on_the_results": {"notes": ["The imaginary modes weren't calculated again with more k-points, although too few can make one where the bands are steep.", "There are imaginary modes at 2 of the 8 wavevectors that were calculated. The lowest calculated mode is 352i cm⁻¹ at q = (1, 0, 1/2). It has 69% of its kinetic energy on O and 28% on Pt. O moves furthest. So the crystal, as calculated, would distort at 0 K. But the noise in the force constants is put at 2.30 eV/Å², far above the usual. With a Hubbard U that can mean that the slightest shifts rearrange the electrons, so that the forces aren't proportional to them. The size of that frequency then means little.", "The sums over the modes don't count as values, since they need every mode to be real. With every imaginary mode, which is 1.9% of all, taken as a real one of the same size, the sums over the zone give a mean frequency of 316 cm⁻¹, a zero-point energy of 58.8 meV per atom, and at 298 K an entropy of 21.6 and a heat capacity of 20.1 J/(K·mol of atoms). The lowest gap in the spectrum runs from 458 to 538 cm⁻¹.", "With a Hubbard U, so large an imaginary mode, beside unusually noisy force constants, may mean that the electrons' calculated state is itself unstable, or nearly so, to an order of charges or orbitals that its cell or symmetry leaves out. It then doesn't show that the real crystal distorts. So none of its frequencies counts as a value.", "It's calculated as a metal, without LO–TO splitting, so if the real crystal has a gap, the top of each band of modes may be too low.", "The forces are those of its calculated antiferromagnetic order at 0 K.", "The remaining notes are on the crystal's structure and ground state.", "The crystal's relaxation began in space group R-3 with 10 atoms in the primitive cell, and didn't keep that symmetry.", "Another structure of this formula, one from Alexandria in space group P2_1/c, lies 25 meV per atom below the crystal.", "The crystal comes out as a metal with its U, which suits insulators: a U favours moments, and an order of charges or orbitals that would open a gap can be missed."]}, "run_times": {"this_property": ["Our DFT code, r²SCAN+U single point, 280 runs (spin-polarised): from 25 s to 15 min (both of those: 20 atoms, 256 k-points) on 16 vCPUs, summing to 12 h.", "phonopy, phonon spectrum and thermal properties from given force constants (10 atoms): 3 s on 4 vCPUs (Intel Xeon).", "phonopy, phonon density of states from given force constants (10 atoms): 2 s on 4 vCPUs (Intel Xeon).", "phonopy, phonon dispersion from given force constants (10 atoms): 2 s on 4 vCPUs (Intel Xeon).", "Together these used 184 vCPU-hours."]}}